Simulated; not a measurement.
{"series": "AlN with n Y on cation sites, in a cell of 48 formula units, as a film at +1% strain", "what_changes": "the number n", "about": "These values are gathered from the members' own records, and the series may have further members that aren't given here. A pair of members is compared in the methods that have both. The methods disagree on it if two put it in opposite orders, each by more than any stated margin, and it's otherwise too close to tell if one is within that margin. Signs are counted likewise. A percentage is null where the mean size is within the margin. Agreement between methods doesn't show that they're right.", "quantities": [{"quantity": "the wurtzite phase's gap, in eV", "methods_and_checks": ["DFT, from structures that the learned potential PET-MAD proposed. Each semilocal functional has its own relaxations, and any other method is a single point on those of r²SCAN+rVV10. A film is a bulk cell, strained from its own composition's stress-free wurtzite phase. The gap counts a defect's level. The nearest checks against measurements follow. The HSE06 gap, against AlScN, AlBN, AlYN and ZnMgO films: 12% off on 13 values (mark 10%); the changes are 39% off; 7 of 8 go the right way. This missed our marks."], "members": [{"member": "n = 0 (Al48N48)", "r²SCAN+rVV10": 4.68, "r²SCAN": 4.69, "PBEsol": 3.91, "LDA": 4.21, "HSE06": 5.41, "G₀W₀@r²SCAN": 6.19}, {"member": "n = 4 (Al44Y4N48)", "r²SCAN+rVV10": 4.11, "r²SCAN": 4.13, "PBEsol": 3.43, "LDA": 3.67, "HSE06": 4.88}, {"member": "n = 8 (Al40Y8N48)", "r²SCAN+rVV10": 3.82, "r²SCAN": 3.84, "PBEsol": 3.2, "LDA": 3.35, "HSE06": 4.58}, {"member": "n = 16 (Al32Y16N48)", "r²SCAN+rVV10": 3.07, "r²SCAN": 3.11, "PBEsol": 2.61, "LDA": 2.59, "HSE06": 3.84}], "agreement": {"margin": 0.03, "all methods": {"on_each_member's_sign": {"agree": 4, "disagree": 0}, "on_each_pair's_order": {"agree": 6, "disagree": 0}}, "r²SCAN against r²SCAN+rVV10": {"on_each_member's_sign": {"agree": 4, "disagree": 0}, "on_each_pair's_order": {"agree": 6, "disagree": 0}, "mean_difference": 0.0225, "mean_absolute_difference_as_percent_of_the_mean_size": 0.6, "mean_absolute_difference_in_changes_between_members_as_percent_of_their_mean_size": 1.8}, "PBEsol against r²SCAN+rVV10": {"on_each_member's_sign": {"agree": 4, "disagree": 0}, "on_each_pair's_order": {"agree": 6, "disagree": 0}, "mean_difference": -0.632, "mean_absolute_difference_as_percent_of_the_mean_size": 16.1, "mean_absolute_difference_in_changes_between_members_as_percent_of_their_mean_size": 19.3}, "LDA against r²SCAN+rVV10": {"on_each_member's_sign": {"agree": 4, "disagree": 0}, "on_each_pair's_order": {"agree": 6, "disagree": 0}, "mean_difference": -0.465, "mean_absolute_difference_as_percent_of_the_mean_size": 11.9, "mean_absolute_difference_in_changes_between_members_as_percent_of_their_mean_size": 2.3}, "HSE06 against r²SCAN+rVV10": {"on_each_member's_sign": {"agree": 4, "disagree": 0}, "on_each_pair's_order": {"agree": 6, "disagree": 0}, "mean_difference": 0.758, "mean_absolute_difference_as_percent_of_the_mean_size": 19.3, "mean_absolute_difference_in_changes_between_members_as_percent_of_their_mean_size": 2.5}}}, {"quantity": "the barrier to uniform reversal by the layered hexagonal structure, in meV per formula unit", "methods_and_checks": ["DFT, from structures that the learned potential PET-MAD proposed. Each semilocal functional has its own relaxations, and any other method is a single point on those of r²SCAN+rVV10. A film is a bulk cell, strained from its own composition's stress-free wurtzite phase. A barrier is its top over the starting state, so it leaves out the larger climb from any lower structure on the way. Barriers have no measured values. The nearest checks against measurements follow, for r²SCAN+rVV10. The steepest slope of a uniform reversal's energy against its polarisation, in stress-free cells, against alloy films' coercive fields: 4.0 times as large on 9 values (mark 50%). This missed our marks. In clamped AlScN it's 6 times. Films switch by nuclei and moving walls. That slope's relative changes, against those of coercive fields: the changes are 39% off; 12 of 14 go the right way. This met our marks."], "members": [{"member": "n = 0 (Al48N48)", "r²SCAN+rVV10": 356.3, "r²SCAN": 363.1, "PBEsol": 321.0, "LDA": 325.9, "HSE06": 353.6, "RPA@r²SCAN": 359.3}, {"member": "n = 4 (Al44Y4N48)", "r²SCAN+rVV10": 336.8, "r²SCAN": 342.5, "PBEsol": 296.8, "LDA": 302.0, "HSE06": 331.4}, {"member": "n = 8 (Al40Y8N48)", "r²SCAN+rVV10": 336.2, "r²SCAN": 340.8, "PBEsol": 292.7, "LDA": 299.0, "HSE06": 328.8}, {"member": "n = 16 (Al32Y16N48)", "r²SCAN+rVV10": 282.2, "r²SCAN": 284.7, "PBEsol": 243.7, "LDA": 250.6, "HSE06": 274.5}], "agreement": {"margin": 2.0, "all methods": {"on_each_member's_sign": {"agree": 4, "disagree": 0}, "on_each_pair's_order": {"agree": 5, "disagree": 0, "too_close_to_tell": 1}}, "r²SCAN against r²SCAN+rVV10": {"on_each_member's_sign": {"agree": 4, "disagree": 0}, "on_each_pair's_order": {"agree": 5, "disagree": 0, "too_close_to_tell": 1}, "mean_difference": 4.9, "mean_absolute_difference_as_percent_of_the_mean_size": 1.5, "mean_absolute_difference_in_changes_between_members_as_percent_of_their_mean_size": 6.3}, "PBEsol against r²SCAN+rVV10": {"on_each_member's_sign": {"agree": 4, "disagree": 0}, "on_each_pair's_order": {"agree": 5, "disagree": 0, "too_close_to_tell": 1}, "mean_difference": -39.3, "mean_absolute_difference_as_percent_of_the_mean_size": 12.0, "mean_absolute_difference_in_changes_between_members_as_percent_of_their_mean_size": 11.7}, "LDA against r²SCAN+rVV10": {"on_each_member's_sign": {"agree": 4, "disagree": 0}, "on_each_pair's_order": {"agree": 5, "disagree": 0, "too_close_to_tell": 1}, "mean_difference": -33.5, "mean_absolute_difference_as_percent_of_the_mean_size": 10.2, "mean_absolute_difference_in_changes_between_members_as_percent_of_their_mean_size": 10.6}, "HSE06 against r²SCAN+rVV10": {"on_each_member's_sign": {"agree": 4, "disagree": 0}, "on_each_pair's_order": {"agree": 5, "disagree": 0, "too_close_to_tell": 1}, "mean_difference": -5.8, "mean_absolute_difference_as_percent_of_the_mean_size": 1.8, "mean_absolute_difference_in_changes_between_members_as_percent_of_their_mean_size": 7.6}}}, {"quantity": "the barrier on the lowest free path found, in meV per formula unit", "methods_and_checks": ["DFT, from structures that the learned potential PET-MAD proposed. Each semilocal functional has its own relaxations, and any other method is a single point on those of r²SCAN+rVV10. A film is a bulk cell, strained from its own composition's stress-free wurtzite phase. A barrier is its top over the starting state, so it leaves out the larger climb from any lower structure on the way. On a free path the rows of atoms needn't reverse in step, so its barrier depends on the cell's size. The main method is r²SCAN+rVV10. The other methods have only the saddle that is highest in the main one. Barriers have no measured values. The nearest checks against measurements follow, for r²SCAN+rVV10. The steepest slope of a uniform reversal's energy against its polarisation, in stress-free cells, against alloy films' coercive fields: 4.0 times as large on 9 values (mark 50%). This missed our marks. In clamped AlScN it's 6 times. Films switch by nuclei and moving walls. That slope's relative changes, against those of coercive fields: the changes are 39% off; 12 of 14 go the right way. This met our marks."], "members": [{"member": "n = 0 (Al48N48)", "r²SCAN+rVV10": 91.8, "r²SCAN": 88.4, "PBEsol": 89.2, "LDA": 92.5, "HSE06": 89.1}, {"member": "n = 4 (Al44Y4N48)", "r²SCAN+rVV10": 68.6, "r²SCAN": 65.5, "PBEsol": 67.2, "LDA": 69.9, "HSE06": 65.7}, {"member": "n = 8 (Al40Y8N48)", "r²SCAN+rVV10": 61.7, "r²SCAN": 58.7, "PBEsol": 60.4, "LDA": 62.8, "HSE06": 58.5}, {"member": "n = 16 (Al32Y16N48)", "r²SCAN+rVV10": 29.7, "r²SCAN": 25.2, "PBEsol": 32.4, "LDA": 35.0, "HSE06": 24.3}], "agreement": {"margin": 2.0, "all methods": {"on_each_member's_sign": {"agree": 4, "disagree": 0}, "on_each_pair's_order": {"agree": 6, "disagree": 0}}, "r²SCAN against r²SCAN+rVV10": {"on_each_member's_sign": {"agree": 4, "disagree": 0}, "on_each_pair's_order": {"agree": 6, "disagree": 0}, "mean_difference": -3.5, "mean_absolute_difference_as_percent_of_the_mean_size": 5.6, "mean_absolute_difference_in_changes_between_members_as_percent_of_their_mean_size": 2.5}, "PBEsol against r²SCAN+rVV10": {"on_each_member's_sign": {"agree": 4, "disagree": 0}, "on_each_pair's_order": {"agree": 6, "disagree": 0}, "mean_difference": -0.65, "mean_absolute_difference_as_percent_of_the_mean_size": 3.2, "mean_absolute_difference_in_changes_between_members_as_percent_of_their_mean_size": 8.3}, "LDA against r²SCAN+rVV10": {"on_each_member's_sign": {"agree": 4, "disagree": 0}, "on_each_pair's_order": {"agree": 6, "disagree": 0}, "mean_difference": 2.1, "mean_absolute_difference_as_percent_of_the_mean_size": 3.3, "mean_absolute_difference_in_changes_between_members_as_percent_of_their_mean_size": 7.2}, "HSE06 against r²SCAN+rVV10": {"on_each_member's_sign": {"agree": 4, "disagree": 0}, "on_each_pair's_order": {"agree": 6, "disagree": 0}, "mean_difference": -3.55, "mean_absolute_difference_as_percent_of_the_mean_size": 5.6, "mean_absolute_difference_in_changes_between_members_as_percent_of_their_mean_size": 4.3}}}, {"quantity": "the polarisation that reverses by the layered hexagonal structure, in μC/cm²", "methods_and_checks": ["DFT, from structures that the learned potential PET-MAD proposed. Each semilocal functional has its own relaxations, and any other method is a single point on those of r²SCAN+rVV10. A film is a bulk cell, strained from its own composition's stress-free wurtzite phase. The nearest checks against measurements follow, for r²SCAN+rVV10. The polarisation, against the remanent one of AlScN, AlBN, AlYN, AlGdN, GaScN and ZnMgO films: 7% off on 15 values (mark 10%); the changes are 37% off; 6 of 6 go the right way. This met our marks."], "members": [{"member": "n = 0 (Al48N48)", "r²SCAN+rVV10": 130.3, "r²SCAN": 130.0, "PBEsol": 128.9, "LDA": 131.0}, {"member": "n = 4 (Al44Y4N48)", "r²SCAN+rVV10": 121.8, "r²SCAN": 121.8, "PBEsol": 120.5, "LDA": 122.2}, {"member": "n = 8 (Al40Y8N48)", "r²SCAN+rVV10": 114.9, "r²SCAN": 114.9, "PBEsol": 113.5, "LDA": 115.0}, {"member": "n = 16 (Al32Y16N48)", "r²SCAN+rVV10": 99.9, "r²SCAN": 100.1, "PBEsol": 98.1, "LDA": 99.2}], "agreement": {"margin": 0.3, "all methods": {"on_each_member's_sign": {"agree": 4, "disagree": 0}, "on_each_pair's_order": {"agree": 6, "disagree": 0}}, "r²SCAN against r²SCAN+rVV10": {"on_each_member's_sign": {"agree": 4, "disagree": 0}, "on_each_pair's_order": {"agree": 6, "disagree": 0}, "mean_difference": -0.025, "mean_absolute_difference_as_percent_of_the_mean_size": 0.1, "mean_absolute_difference_in_changes_between_members_as_percent_of_their_mean_size": 1.5}, "PBEsol against r²SCAN+rVV10": {"on_each_member's_sign": {"agree": 4, "disagree": 0}, "on_each_pair's_order": {"agree": 6, "disagree": 0}, "mean_difference": -1.48, "mean_absolute_difference_as_percent_of_the_mean_size": 1.3, "mean_absolute_difference_in_changes_between_members_as_percent_of_their_mean_size": 1.5}, "LDA against r²SCAN+rVV10": {"on_each_member's_sign": {"agree": 4, "disagree": 0}, "on_each_pair's_order": {"agree": 6, "disagree": 0}, "mean_difference": 0.125, "mean_absolute_difference_as_percent_of_the_mean_size": 0.4, "mean_absolute_difference_in_changes_between_members_as_percent_of_their_mean_size": 4.6}}}]}